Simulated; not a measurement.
{"formula": "AgBiMo2O8", "space_group": "I-4", "property": "elastic stiffness", "method": {"name": "r²SCAN, from the stresses under strains of about 1% with the atoms relaxed, at 0 K", "program": "dft", "known_error": "In our tests of r²SCAN on semiconductors and insulators without moments, the bulk modulus was typically 6% from the measured one (167 crystals), and the shear modulus 4%, mostly too high (57)."}, "notes": ["The constants are the independent ones, in Voigt's notation, with x along a and y in the plane of a and b.", "The first three moduli are a polycrystal's, as Hill's means of Reuss's and Voigt's bounds, and they give the sound speeds and the Debye temperature. The hydrostatic bulk modulus is a single crystal's, in the limit of zero pressure. The minimum conductivity is Cahill's estimate of what vibrations alone would carry in the same solid fully disordered, at high temperature, and isn't the crystal's.", "An elastically stable crystal can still have unstable vibrations.", "The values leave out spin–orbit coupling.", "The remaining notes are on the crystal's structure and ground state.", "r²SCAN puts Cu's and Ag's filled d levels too high, so such a compound's gap is typically 0.8 to 1.5 eV too narrow, and can close.", "With spin–orbit coupling a gap in r²SCAN is usually too narrow, so it needn't be nearer the real one than the gap without."], "structure": {"cell": {"a": 5.286, "c": 11.486}, "sites": [["Ag", "2a", 0, 0, 0], ["Bi", "2c", 0, 0.5, 0.25], ["Mo", "2b", 0, 0, 0.5], ["Mo", "2d", 0, 0.5, 0.75], ["O", "8g", 0.1443, 0.238, 0.4126], ["O", "8g", 0.1559, 0.7398, 0.8319]], "relaxed_in": "r²SCAN", "starting_structure": "a calculated one from the Open Quantum Materials Database"}, "values": {"bulk_modulus_GPa": 88.9, "shear_modulus_GPa": 29.4, "young_modulus_GPa": 79.4, "poisson_ratio": 0.35, "elastically_stable": true, "elastic_constants_GPa": {"C11": 136, "C12": 81.3, "C13": 62.3, "C33": 121, "C44": 24.9, "C66": 41.8, "C16": 12.9}, "density_g_per_cm3": 6.59, "hydrostatic_bulk_modulus_GPa": 88.3, "bulk_modulus_bounds_GPa": [88.3, 89.6], "shear_modulus_bounds_GPa": [27.9, 30.9], "universal_anisotropy_index": 0.55, "bulk_over_shear_modulus": 3.03, "young_moduli_along_x_y_z_GPa": [72.3, 72.3, 85.6], "linear_compressibilities_along_x_y_z_per_TPa": [3.16, 3.16, 5.0], "longitudinal_sound_speed_km_per_s": 4.41, "transverse_sound_speed_km_per_s": 2.11, "mean_sound_speed_km_per_s": 2.37, "debye_temperature_K": 298, "minimum_lattice_thermal_conductivity_W_per_m_K": 0.85}, "ground_state": {"method": "r²SCAN", "program": "dft", "energy_above_hull_meV_per_atom": 0, "magnetic_order": "none"}, "run_times": {"this_property": ["r²SCAN relaxation in a fixed cell for the elastic constants, 5 runs (12 atoms, 128 k-points): from 7 s (1 step) to 41 s (9 steps) on 16 vCPUs (AMD EPYC), summing to 2.1 min."]}}